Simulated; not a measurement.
{"formula": "Ca2LaRhPt2Pb3", "space_group": "Amm2", "property": "electric field gradients and quadrupole couplings", "method": {"name": "r²SCAN", "program": "dft", "known_error": "These runs use's own PAW data, which differ from the ground state's."}, "notes": ["The gradients are for atoms at rest. Vzz is the tensor's principal value of largest size. A coupling is the size of eQVzz/h, for the isotope's tabulated quadrupole moment Q (Stone, IAEA, INDC(NDS)-0833, 2021). A site's number counts its element's sites in the structure's order.", "Spin–orbit coupling is left out, which can move the gradients at and beside Pt and Pb. In our tests it moved some heavy elements' by next to nothing, and Bi's in Bi₂Se₃ by over half.", "We haven't compared a gradient at Pt, Pb1 and Pb2 with measurement, so the known error doesn't cover it."], "caution": "Some of these results are doubtful; see the notes after them.", "values": {"sites": {"Ca": {"Vzz_1e21_V_per_m2": 0.72, "asymmetry": 0.12, "isotope": "43Ca", "quadrupole_coupling_size_MHz": 0.708, "highest_NQR_line_MHz": 0.152}, "La": {"Vzz_1e21_V_per_m2": -3.04, "asymmetry": 0.87, "isotope": "139La", "quadrupole_coupling_size_MHz": 15.1, "highest_NQR_line_MHz": 2.98}, "Rh": {"Vzz_1e21_V_per_m2": 7.41, "asymmetry": 0.23}, "Pt": {"Vzz_1e21_V_per_m2": 39.5, "asymmetry": 0.19, "Vzz_axis": "along a"}, "Pb1": {"Vzz_1e21_V_per_m2": -4.32, "asymmetry": 0.78}, "Pb2": {"Vzz_1e21_V_per_m2": -8.87, "asymmetry": 0.36}}}, "structure": {"cell": {"a": 3.944, "b": 13.571, "c": 7.912}, "sites": [["Ca", "4d", 0, 0.2023, 0], ["La", "2a", 0, 0, 0.3856], ["Rh", "2a", 0, 0, 0.7885], ["Pt", "4e", 0.5, 0.1624, 0.3012], ["Pb", "2b", 0.5, 0, 0.0432], ["Pb", "4e", 0.5, 0.1347, 0.672]], "relaxed_in": "r²SCAN", "starting_structure": "a calculated one from the Open Quantum Materials Database"}, "ground_state": {"method": "r²SCAN", "program": "dft", "energy_above_hull_meV_per_atom": 0, "magnetic_order": "none"}, "notes_on_the_results": {"notes": ["By Löwdin's projections in the DFT code, Pt's d orbitals hold 9.13 electrons, and dxy + dx²−y² − (dxz + dyz)/2 − dz² is −0.03, with z along the axis of Vzz. These counts move charge from anions to cations, so they compare only between sites with like neighbours, and to about 0.03 electron. A positive imbalance makes Vzz more positive, but uneven p orbitals, which aren't counted, often outweigh it.", "The gradient at Pt is what is left of large parts that cancel.", "At Ca, La, Rh, Pb1 and Pb2, a coarser mesh of k-points may change the gradient by up to a quarter, or by 0.04 × 10²¹ V/m² where it is small.", "Where the asymmetry is near 1, Vzz's sign and axis say little."]}, "run_times": {"this_property": ["r²SCAN single point with electric field gradients (9 atoms, 1,920 k-points): 3.5 min on 4 vCPUs (Intel Xeon).", "r²SCAN single point with electric field gradients on a coarser k-mesh as a check (9 atoms, 864 k-points): 3.8 min on 4 vCPUs (Intel Xeon).", "r²SCAN single point (9 atoms, 420 k-points): 89 s on 4 vCPUs (Intel Xeon).", "Together these used 35 vCPU-minutes."]}}